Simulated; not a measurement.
{"formula": "SrGa2S4", "space_group": "Fddd", "property": "the band gap in LAK, TASK, mTASK or HLE17, semilocal stand-ins for a hybrid", "method": {"name": "a meta-GGA made for gaps, starting from the crystal as relaxed in r²SCAN", "program": "VASP 6.6.1", "settings": {"functional": "mTASK"}, "run_in": "mTASK", "in_general": "Each meta-GGA is self-consistent on the ground state's structure and magnetic order, without spin–orbit coupling. In our tests against measured gaps, mean errors for s–p semiconductors and wide-gap insulators were: TASK +0.1 and −0.5 eV, mTASK +0.4 and +0.5, LAK −0.2 and −2.4, HLE17 −0.3 and −1.7, and r²SCAN −0.6 and −2.5. All were low for oxides with empty d shells, and TASK averaged −0.7 in oxides and fluorides. VASP gives the levels, and our own scripts find the band edges. Any check in GPAW calls Libxc through a wrapper of our own for LAK and HLE17, and makes some of its PAW files afresh."}, "structure": {"origin_choice": 2, "cell": {"a": 12.257, "b": 20.592, "c": 21.041}, "sites": [["Sr", "8a", 0.125, 0.125, 0.125], ["Sr", "8b", 0.125, 0.125, 0.625], ["Sr", "16g", 0.125, 0.125, 0.3733], ["Ga", "32h", 0.0858, 0.3037, 0.2498], ["Ga", "32h", 0.1235, 0.2627, 0.7505], ["S", "32h", 0.0011, 0, 0.9182], ["S", "32h", 0.0012, 0.2503, 0.6685], ["S", "32h", 0.0062, 0.3451, 0.499], ["S", "32h", 0.0149, 0.0773, 0.751]], "relaxed_in": "r²SCAN", "starting_structure": "a calculated one from the Materials Project"}, "values": {"band_gap_in_mTASK_in_eV": 4.45, "excess_of_the_least_direct_gap_over_the_band_gap_in_mTASK_in_eV": 0.01}, "notes_on_the_results": {"notes": ["Band gap in mTASK, by VASP, on the structure that r²SCAN gave: 4.45 eV, indirect, from a point near k = (0, 0.67, 0) to Γ. At their nearest, the two edges' k-points lie 0.20 Å⁻¹ apart. The least direct gap is 4.47 eV, at a point near k = (0, 0.33, 0). Here k is in the reciprocal axes of the conventional cell.", "Band gap in r²SCAN itself, by our DFT code in the ground state: 3.27 eV, indirect, from a point near k = (0, 0.78, 0) to Γ."]}, "run_times": {"this_calculation": ["VASP, mTASK ground state and band-edge search (56 atoms, 2×2×2 k-mesh): 2.0 h on 16 vCPUs (Intel Xeon)."]}}